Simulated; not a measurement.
{"formula": "Sc2AlCrS6", "space_group": "R3", "property": "magnetocrystalline anisotropy and orbital moments", "method": {"name": "r²SCAN with spin–orbit coupling, in the projected form, by second variation", "program": "dft", "known_error": "On insulators with first-row d³ or high-spin d⁵ ions in our tests, it missed the measured anisotropy by up to 0.35 meV per magnetic atom. On eight of those in the DFT code, second variation missed by up to 0.13 meV, which was half of that crystal's measured value, and gave the wrong sign for one with a tiny anisotropy. r²SCAN has no unique form for spins that can tilt. On 60 random magnets with small cells, in the DFT code but with older PAW data and coarser k-meshes, the spin–orbit part in its multicollinear form, which we trust less, differed from the projected form's by a median of 21%, and had the other sign for 6. In the projected form, second variation came within 10% of self-consistent runs for 56 of the 58 of those that had both."}, "notes": ["The anisotropy is for 0 K, and includes the dipolar energy. We haven't tested the orbital moments against measurements.", "The remaining notes are on the crystal's structure and ground state.", "r²SCAN can choose the wrong magnetic order, or give one to a crystal that really has none."], "caution": "Some of these results are doubtful; see the notes after them.", "values": {"anisotropy_constant_MJ_per_m3": -0.0023, "anisotropy_energy_meV_per_magnetic_atom": -0.0027, "easy_plane_at_right_angles_to": "c", "direction_is_clear_of_the_known_error": false, "spin_magnetisation_T": 0.18, "orbital_moments_μB": {"spins along c": {"Cr": -0.018}, "spins along a": {"Cr": -0.017}}}, "structure": {"cell": {"a": 6.273, "c": 16.842}, "sites": [["Sc", "3a", 0, 0, 0], ["Sc", "3a", 0, 0, 0.4963], ["Al", "3a", 0, 0, 0.1947], ["Cr", "3a", 0, 0, 0.6901], ["S", "9b", 0.0364, 0.3476, 0.265], ["S", "9b", 0.0397, 0.6945, 0.7664]], "relaxed_in": "r²SCAN", "starting_structure": "a calculated one from the Alexandria database"}, "ground_state": {"method": "r²SCAN", "program": "dft", "energy_above_hull_meV_per_atom": 94, "magnetic_order": "ferromagnetic"}, "notes_on_the_results": {"notes": ["Spin–orbit coupling is added to the collinear state by second variation. In r²SCAN the spin moments within atomic spheres are Cr 2.74 μB. Without spin–orbit coupling, and on a rough k-mesh, the gap is about 1.4 eV.", "The spins come out lying in the plane at right angles to c. Along c they cost 0.0027 meV per magnetic atom more, so K = −0.0023 MJ/m³, to within about 0.0041 from the k-points and their smearing. K is too near its error, so which direction is easier isn't settled.", "In meV per magnetic atom, the energy along a less that along c is made of −0.0013 from spin–orbit coupling in second variation and −0.0014 from the dipolar fields between the atoms (without a sample's shape). Half the change in each element's spin–orbit energy is Sc +0.0004, Al −0.0001, Cr −0.0028, S +0.0011. That splits what two elements cause together equally between them, and would add up to the first part if second order were exact.", "Orbital moments are means over a site's atoms, projected on orthogonalised (Löwdin) atomic orbitals, in second variation, and positive where parallel to the atom's spin.", "The anisotropy field 2|K|/M would be 0.0310 T, but no field, magnetic hardness or energy product is given as a value, since K's sign isn't settled.", "The dipolar part is summed over the spin density of the run without spin–orbit coupling. It leaves out each atom's field on itself, taking an atom to be all the points that lie nearest to it. With touching spheres as the atoms, it would be −0.0016 meV per magnetic atom, in place of −0.0014.", "In its projected form, r²SCAN sees the spin density only along the direction that is being tested, so a tilt of the spins away from that direction has no exchange field.", "The finest k-mesh has 512 points, with a smearing of 0.05 eV. The directions are compared by their free energies at that smearing. The PAW data and the cutoff, of 528 eV, are the defaults of the DFT code.", "The remaining notes are on the crystal's structure and ground state.", "Without a U, the gap in r²SCAN of a compound with moments on an open d shell can be several times too narrow."]}, "run_times": {"this_property": ["r²SCAN single point (10 atoms, 4×4×4 k-mesh, spin-polarised): 10 s on 4 vCPUs (Intel Xeon).", "NumPy and SciPy, dipolar sum over the spin density: 4 s on 4 vCPUs (Intel Xeon).", "r²SCAN single point with force-theorem magnetic anisotropy, continued from the converged state (10 atoms, 4×4×4 k-mesh, 8×8×8 k-mesh for the non-self-consistent bands, spin-polarised): 78 s on 4 vCPUs (Intel Xeon).", "Together these used 6.1 vCPU-minutes."]}}